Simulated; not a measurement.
{"property": "core-level binding energies and their shifts (XPS)", "surface": "α-cristobalite SiO₂(101) with 4.9 single silanols per nm²", "species": "Zr(NMe2)4 (tetrakis(dimethylamido)zirconium), after a reaction on the surface. It has become C8H26N4Zr (with H2 from the slab, bonded to the surface's O). Within the slab 2 O–H bonds opened.", "structure_from": "r²SCAN+rVV10 in our DFT code relaxed it, after a search with a learned potential. That search was for the whole adsorbate and met this product on the way, so other products may lie lower, and the barrier to it wasn't calculated. In that functional it lies at -2.85 eV from the clean slab and the free adsorbate.", "series": ["Core levels of the products of the adsorption of compounds of Zr on α-cristobalite SiO₂(101) with 4.9 single silanols per nm², changing the ligands", "Core levels of the products of the adsorption of the compounds M(NMe2)4 on α-cristobalite SiO₂(101) with 4.9 single silanols per nm², changing the central atom M", "Core levels of the products of the adsorption of Zr(NMe2)4 on hydroxylated crystalline oxides, changing the oxide", "Core levels of the products of the adsorption of Zr(NMe2)4 on hydroxylated SiO₂, changing its form and face", "Core levels of the products of the adsorption of Zr(NMe2)4 on the metals, nitrides and oxides that meet in selective deposition, changing the surface", "Core levels of the products of the adsorption of Zr(NMe2)4 on α-cristobalite SiO₂(101), changing how the surface is ended"], "slab": "The slab was cut from the bulk crystal, with two sheets of tetrahedra. Its lowest layers are held at the bulk's places, and their cut bonds are capped with H. Its top was annealed with the learned potential PET-MAD-S 1.6, and r²SCAN+rVV10 then chose among several forms. Here its cell has 64 O, 32 Si, 40 H, Zr, 8 C and 4 N in all, on 1.63 nm², which makes 0.61 of the added species per nm².", "definition": "A binding energy is the energy that takes one electron out of that atom's core shell, with the other electrons relaxed and the nuclei held, as in the main line of an X-ray photoelectron spectrum (XPS). It counts from the clean face's vacuum level, with the substrate's own lines held where they are on the clean face, as spectra are aligned in practice. A measured spectrum counts from the sample's Fermi level, and so lies several eV lower, so it's the distances between the lines here, the substrate's included, that compare with one. A shift is this line less the other, so that a positive one is a higher binding energy. Its initial-state part is the change in the depth of the shell's Kohn–Sham level without a hole, and its final-state part is the rest, which is negative where the hole is better screened. Satellites, multiplets and vibrations are left out.", "method": "Plane-wave PAW DFT in VASP 6.6.1, in r²SCAN, HSE06 and PBEsol, all on that one structure, with a cutoff of 450 eV, real-space projectors, Gaussian smearing of 0.05 eV, the Γ point, and the Coulomb kernel cut off across the vacuum. The PAW files are O, Si_GW, H, Zr_sv, C and N_GW. Each energy is the difference of two self-consistent total energies, with and without the hole (ΔSCF). The hole is spherical and has no spin, and the rest of the core is frozen. The runs have no spin. The electron leaves the slab. Our own classical correction turns the thin slab, with a hole in every cell, into a thick solid with one hole. It treats the hole as a charge in a layered dielectric (after Komsa and Pasquarello, Phys. Rev. Lett. 110, 095505, 2013), whose permittivity is the slab's own answer to a field in r²SCAN. With a hole the bands' fillings are held, with few or no empty bands, so VASP's warnings of too few bands and of their order are expected. The energy is minimised until a step gains under 3 meV, or for at most 16 steps (twice, if those still gain over 30), in PBEsol from the ground state's orbitals, and then in each other functional from the last one's. That aims at the state which grows out of the ground state, though where the hole pulls an empty level down, electrons can drift into it. Charges are Bader's, from critic2, and count the hole's own. They're only a rough guide to a shift, since a hole makes its atom's basin swell, and the border between two atoms of one element moves easily. So a species' gain of Bader electrons overstates what the hole draws from the slab, most of all where its atom is bonded to the surface. A bond here is a distance within about 0.4 Å of the sum of two covalent radii.", "scale": "The calculation gives only differences, so each functional is made to match one measured line of each element, which no shift depends on: Zr 3d5/2 at 178.8 eV from the Fermi level in zirconium (as given by the X-Ray Data Booklet), with HSE06 made to match r²SCAN on ZrCl4 gas instead; N 1s at 405.52 eV in NH3 gas (as given by Jana and Herbert, 2023); C 1s at 290.84 eV in CH4 gas (as given by Wang and Chong, 2025); O 1s at 539.9 eV in H2O gas (as given by Ozaki et al., 2016); Si 2p3/2 at 107.1 eV in SiH4 gas (our estimate from the 107.3 eV that Ozaki et al., 2016 give for Si 2p, which we take for the doublet's centre). ", "known_errors": "Our lab check was on OH, water and small molecules on oxides, half of them on TiO₂. r²SCAN missed 14 measured shifts between two lines of one element in one sample by 0.30 eV on average, or 11% of their mean size (HSE06 by 0.31 eV and PBEsol by 0.29 eV), and by 1.1 at most, and had the right sign in 14 of the 14 of 0.2 eV or more. It missed 4 distances between lines of unlike elements by 0.34 eV on average, or 0.16% (HSE06 by 0.26 eV and PBEsol by 0.53 eV), and by 0.5 at most. That met our own marks. It had no case like this one, with such a species on this sort of substrate, so these values' errors may be larger. A transition metal's own line in a compound is less sure: r²SCAN missed 6 measured shifts of Ti, Cr, Fe and Co between gases by 0.45 eV on average, or 18% (HSE06 by 0.30 eV). The scale of Zr is set in a metallic crystal, and carries over to other materials less well. On such scales r²SCAN's binding energies of gases were off from measurements by -0.1 to +0.1 eV for Sn, -1.2 to -0.3 eV for Ti, -1.1 to -0.3 eV for Cr, +0.3 to +0.4 eV for Fe and +0.2 to +0.9 eV for Co (at most 0.3%), and no other element was tested. A distance between such a line and another element's has that error too, and shifts between like compounds should be surer. On the molecules by which we chose the PAW files, r²SCAN's shifts differed on average from those of all-electron PySCF, whose whole core relaxes, by 0.05 eV for Zr (2%; 4 molecules; 0.05 eV in the final-state part alone), 0.04 eV for N (1%; 8 molecules; 0.02 eV in the final-state part alone), 0.05 eV for C (1%; 10 molecules; 0.03 eV in the final-state part alone), 0.03 eV for O (2%; 8 molecules; 0.05 eV in the final-state part alone) and 0.18 eV for Si (7%; 6 molecules; 0.11 eV in the final-state part alone). In tests on a few insulators and semiconductors, a line moved by 0.03 eV on average and 0.16 at most with the holes twice as far apart, at the same coverage (21 holes, in PBEsol); by 0.03 eV on average and 0.10 at most with a thicker slab (9 holes, in PBEsol); by 0.01 eV on average and 0.08 at most with a finer k-mesh (15 holes, in PBEsol); by 0.03 eV on average and 0.13 at most with a cutoff of 600 eV and exact projectors (9 holes, in r²SCAN). Between our thin slabs of one compound, the distance of the substrate's own lines from each other varies by up to about 0.4 eV (0.7 in SrTiO₃). No shift of a surface species from a free molecule was checked against measurements, and such a one also has the error of the face's vacuum level. The lines are for this coverage, and include the field of the species in the other cells. In three PBEsol tests outside metals, a quarter of the coverage moved a line by 0.14 to 0.37 eV, or 14 to 27% of the species' change to the vacuum level. A line also depends on its structure: bonds 0.02 Å shorter moved one molecule's Hf 4f by 0.22 eV.", "substrate": {"about": "Its own lines are of a hole on one atom near the clean slab's middle, which is only 4 Å under its outermost atoms, moved by their initial-state shifts to the mean of that element's atoms there.", "binding_energy_eV": {"Si 2p3/2": {"r²SCAN": 108.64, "HSE06": 108.69, "PBEsol": 108.4}, "O 1s": {"r²SCAN": 537.97, "HSE06": 537.95, "PBEsol": 537.94}}, "electronic_permittivity_in_the_slab's_middle_in_r²SCAN": 2.2, "change_of_the_vacuum_level_from_the_clean_face's_in_r²SCAN_eV": -1.04}, "lines": [{"line": "Zr 3d5/2", "atom": "Zr1", "which_is": "Zr in C8H26N4Zr, bonded to 4 N, and to 2 O of the surface", "atoms_like_it_with_itself": 1, "bond_lengths_ang": {"N": [2.04, 2.1, 2.34, 2.45], "surface O": [2.03, 2.56]}, "height_over_the_clean_face's_outermost_heavy_atom_ang": 1.5, "binding_energy_eV": {"r²SCAN": 186.94, "HSE06": 186.98, "PBEsol": 186.57}, "shifts": [{"from": "free Zr(NMe2)4's Zr bonded to 4 N", "eV": {"r²SCAN": 1.72, "HSE06": 1.76, "PBEsol": 1.64}, "initial-state_part_in_r²SCAN_eV": 2.18, "final-state_part_in_r²SCAN_eV": -0.46}], "in_r²SCAN": {"bader_charge_without_and_with_the_hole_e": [2.5, 2.44], "species'_gain_of_bader_electrons_with_the_hole": 0.24, "correction_for_the_hole's_images_already_included_eV": 2.27}}, {"line": "N 1s", "atom": "N2", "which_is": "N in C8H26N4Zr, bonded to H, 2 C and Zr", "atoms_like_it_with_itself": 1, "bond_lengths_ang": {"H": [1.07], "C": [1.47, 1.47], "Zr": [2.34]}, "hydrogen_bonds": ["donated to O, 1.57 Å from the H"], "height_over_the_clean_face's_outermost_heavy_atom_ang": 1.6, "binding_energy_eV": {"r²SCAN": 404.63, "HSE06": 404.73, "PBEsol": 404.69}, "shifts": [{"from": "free Zr(NMe2)4's N bonded to 2 C and Zr", "eV": {"r²SCAN": 1.78, "HSE06": 1.86, "PBEsol": 1.67}, "initial-state_part_in_r²SCAN_eV": 1.93, "final-state_part_in_r²SCAN_eV": -0.15}], "in_r²SCAN": {"bader_charge_without_and_with_the_hole_e": [-1.25, -1.22], "species'_gain_of_bader_electrons_with_the_hole": 0.13, "correction_for_the_hole's_images_already_included_eV": 2.23}}, {"line": "N 1s", "atom": "N3", "which_is": "N in C8H26N4Zr, bonded to H, 2 C and Zr", "atoms_like_it_with_itself": 1, "bond_lengths_ang": {"H": [1.02], "C": [1.47, 1.48], "Zr": [2.45]}, "height_over_the_clean_face's_outermost_heavy_atom_ang": 1.3, "binding_energy_eV": {"r²SCAN": 405.7, "HSE06": 405.79, "PBEsol": 405.7}, "shifts": [{"from": "free Zr(NMe2)4's N bonded to 2 C and Zr", "eV": {"r²SCAN": 2.86, "HSE06": 2.92, "PBEsol": 2.69}, "initial-state_part_in_r²SCAN_eV": 2.79, "final-state_part_in_r²SCAN_eV": 0.07}], "in_r²SCAN": {"bader_charge_without_and_with_the_hole_e": [-1.21, -1.22], "species'_gain_of_bader_electrons_with_the_hole": 0.06, "correction_for_the_hole's_images_already_included_eV": 2.22}}, {"line": "C 1s", "atom": "C4", "which_is": "C in C8H26N4Zr, bonded to 3 H and N", "atoms_like_it_with_itself": 8, "bond_lengths_ang": {"H": [1.09, 1.1, 1.1], "N": [1.45]}, "height_over_the_clean_face's_outermost_heavy_atom_ang": 2.8, "binding_energy_eV": {"r²SCAN": 291.35, "HSE06": 291.39, "PBEsol": 291.31}, "shifts": [{"from": "free Zr(NMe2)4's C bonded to 3 H and N (the mean of 8 such atoms, at 290.89 eV in r²SCAN, which lie from 290.81 to 290.98)", "eV": {"r²SCAN": 0.46, "HSE06": 0.47, "PBEsol": 0.44}, "initial-state_part_in_r²SCAN_eV": 1.02, "final-state_part_in_r²SCAN_eV": -0.56}], "in_r²SCAN": {"bader_charge_without_and_with_the_hole_e": [0.37, -0.74], "species'_gain_of_bader_electrons_with_the_hole": 0.1, "range_of_the_like_atoms'_initial-state_shifts_from_this_one_eV": [-0.25, 0.24], "correction_for_the_hole's_images_already_included_eV": 2.32}}, {"line": "N 1s", "atom": "N5", "which_is": "N in C8H26N4Zr, bonded to 2 C and Zr", "atoms_like_it_with_itself": 2, "bond_lengths_ang": {"C": [1.45, 1.45], "Zr": [2.1]}, "height_over_the_clean_face's_outermost_heavy_atom_ang": 2.9, "binding_energy_eV": {"r²SCAN": 403.41, "HSE06": 403.47, "PBEsol": 403.56}, "shifts": [{"from": "free Zr(NMe2)4's N bonded to 2 C and Zr", "eV": {"r²SCAN": 0.57, "HSE06": 0.6, "PBEsol": 0.55}, "initial-state_part_in_r²SCAN_eV": 1.11, "final-state_part_in_r²SCAN_eV": -0.54}], "in_r²SCAN": {"bader_charge_without_and_with_the_hole_e": [-1.29, -1.2], "species'_gain_of_bader_electrons_with_the_hole": 0.13, "range_of_the_like_atoms'_initial-state_shifts_from_this_one_eV": [0.0, 0.3], "correction_for_the_hole's_images_already_included_eV": 2.31}}, {"line": "O 1s", "atom": "O6", "which_is": "surface O bonded to Si, and to Zr of the species", "atoms_like_it_with_itself": 1, "bond_lengths_ang": {"Si": [1.6], "species Zr": [2.03]}, "height_over_the_clean_face's_outermost_heavy_atom_ang": -0.3, "binding_energy_eV": {"r²SCAN": 536.31, "HSE06": 536.3, "PBEsol": 536.37}, "shifts": [{"from": "the substrate's own line", "eV": {"r²SCAN": -1.66, "HSE06": -1.66, "PBEsol": -1.57}, "initial-state_part_in_r²SCAN_eV": -0.82, "final-state_part_in_r²SCAN_eV": -0.84}], "in_r²SCAN": {"bader_charge_without_and_with_the_hole_e": [-1.48, -0.85], "correction_for_the_hole's_images_already_included_eV": 2.14}}, {"line": "O 1s", "atom": "O7", "which_is": "surface O bonded to Si", "atoms_like_it_with_itself": 1, "bond_lengths_ang": {"Si": [1.57]}, "hydrogen_bonds": ["accepted from O, 1.78 Å from the H", "accepted from N, 1.57 Å from the H"], "height_over_the_clean_face's_outermost_heavy_atom_ang": 0.0, "binding_energy_eV": {"r²SCAN": 534.99, "HSE06": 534.93, "PBEsol": 535.13}, "shifts": [{"from": "the substrate's own line", "eV": {"r²SCAN": -2.98, "HSE06": -3.02, "PBEsol": -2.81}, "initial-state_part_in_r²SCAN_eV": -2.38, "final-state_part_in_r²SCAN_eV": -0.6}], "in_r²SCAN": {"bader_charge_without_and_with_the_hole_e": [-1.53, -0.85], "correction_for_the_hole's_images_already_included_eV": 2.09}}, {"line": "O 1s", "atom": "O8", "which_is": "surface O bonded to H and Si, and to Zr of the species", "atoms_like_it_with_itself": 1, "bond_lengths_ang": {"H": [0.96], "Si": [1.66], "species Zr": [2.56]}, "height_over_the_clean_face's_outermost_heavy_atom_ang": 0.0, "binding_energy_eV": {"r²SCAN": 539.28, "HSE06": 539.28, "PBEsol": 539.16}, "shifts": [{"from": "the substrate's own line", "eV": {"r²SCAN": 1.3, "HSE06": 1.33, "PBEsol": 1.21}, "initial-state_part_in_r²SCAN_eV": 1.17, "final-state_part_in_r²SCAN_eV": 0.13}], "in_r²SCAN": {"bader_charge_without_and_with_the_hole_e": [-1.42, -0.89], "correction_for_the_hole's_images_already_included_eV": 2.13}}], "agreement_of_the_functionals": {"shifts_whose_sign_they_agree_on": 8, "shifts_whose_sign_they_disagree_on": 0, "their_mean_span": "0.13 eV, or 8% of the shifts' mean size"}, "clean_face's_top_atoms'_binding_energies_in_r²SCAN_eV": ["O bonded to H and Si, 0.3 Å deep: 538.52", "O bonded to 2 Si, 1.3 Å deep: 538.13", "O bonded to 2 Si, 1.9 Å deep: 538.04", "O bonded to 2 Si, 2.9 Å deep: 537.98"], "structure": {"about": "In Å, with z along the outward normal. The atoms with lines are numbered, and the rest of the species and the slab's nearest atoms follow.", "cell_ang": [[12.857, 0.0, 0.0], [-2.052, 12.692, 0.0], [0.0, 0.0, 24.0]], "atoms": ["Zr1 0.00 0.00 0.00", "N2 0.06 2.34 0.04", "N3 0.08 -2.44 -0.18", "C4 3.00 0.40 1.32", "N5 1.62 -0.06 1.33", "O6 -0.88 -0.26 -1.81", "O7 -1.83 3.21 -1.57", "O8 2.05 0.10 -1.53", "H 0.42 -2.54 -1.14", "H -0.69 2.63 -0.67", "C -3.03 -0.05 0.45", "N -1.72 -0.01 1.10", "C -1.90 0.13 2.53", "H -3.63 -0.89 0.83", "H -3.59 0.87 0.66", "H -2.94 -0.14 -0.63", "H -2.60 0.95 2.76", "H -0.96 0.36 3.04", "H -2.32 -0.78 2.98", "C 0.98 -3.25 0.67", "C -1.28 -3.01 -0.12", "H 1.05 -4.27 0.29", "H 1.98 -2.81 0.68", "H 0.59 -3.27 1.68", "H -1.93 -2.49 -0.83", "H -1.67 -2.86 0.88", "H -1.27 -4.08 -0.36", "C 1.29 3.07 -0.33", "C -0.42 2.86 1.33", "H 1.62 2.80 -1.32", "H 2.08 2.86 0.40", "H 1.10 4.15 -0.33", "H -1.45 2.53 1.49", "H 0.21 2.50 2.14", "H -0.40 3.95 1.33", "C 1.37 -0.75 2.59", "H 3.22 0.97 0.43", "H 3.21 1.04 2.19", "H 3.71 -0.44 1.38", "H 0.38 -1.21 2.60", "H 2.10 -1.55 2.77", "H 1.43 -0.06 3.45", "H 2.75 -0.44 -1.14", "Si -1.39 3.95 -2.88", "Si -1.31 -0.83 -3.24", "Si 2.42 0.79 -3.00", "H -3.60 3.02 -1.64", "O 1.10 1.64 -3.33", "O 2.65 -3.43 -1.83", "O -0.54 -2.24 -3.48", "O -2.62 4.92 -3.36", "O -1.75 -4.57 -2.88", "O -0.90 0.24 -4.39", "O 2.66 -0.37 -4.09", "O -1.06 2.91 -4.13", "O 3.72 1.74 -2.85", "O -2.88 -1.23 -3.40", "O -0.08 4.94 -2.81", "O -4.59 2.98 -1.82", "H 3.59 -3.39 -1.58", "O 0.80 -4.41 -3.45", "Si -0.66 -3.81 -3.81", "O 2.46 5.08 -3.46", "O -3.26 -6.38 -1.57", "Si 2.37 -4.07 -3.31", "Si -0.11 1.66 -4.43"]}, "run_times": ["the ground state of a slab in VASP, in PBEsol and then r²SCAN and then HSE06, with its answer to a field (149 atoms): 1,280 s on 16 vCPUs (Intel Xeon).", "a core hole of a slab in VASP, in PBEsol and then r²SCAN and then HSE06, 8 runs (149 atoms): 949 to 1,488 s each on 16 vCPUs (AMD EPYC, Intel Xeon)."]}